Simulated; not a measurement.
{"material": "amorphous B₄₃Al₂₇Si₂₃P₇ oxide", "family": "silicate glasses and oxynitrides", "design": {"base": "B", "second": "Al", "second_percent": 27, "third": "Si", "third_percent": 23, "fourth": "P", "fourth_percent": 7, "nitrogen": 0}, "nominal_atomic_percent": {"Al": 10.06, "B": 16.01, "O": 62.76, "P": 2.61, "Si": 8.57}, "method": "One cell of this glass, which learned potentials quenched from the melt and DFT then relaxed. One cell's values scatter about the glass's. Springs kept the hot anions from pairing. So fast a quench leaves more disorder than a real glass has, and the composition may really crystallise or unmix. VASP then calculated the cells in r²SCAN+rVV10 at one k-point, without spin. A cell counts as relaxed if no force is over 0.15 eV/Å. A learned potential proposes how the ions follow a strain or a field, and directions in which it slides are pinned. That can leave one cell's modulus a fifth too high. The moduli are Voigt's averages, an upper bound. Neighbours are counted within 1.32 times the cation's usual distance to its three nearest anions, and their means are over the cations. The mean bond length averages each kind of bond's median. The formation energy is from the elements' crystals and molecules, whose runs had their own cutoff and k-meshes, with no correction. The electrons' responses are plain r²SCAN's. The spectrum is of independent electrons on a finer mesh, with the empty bands raised by HSE06's shift. Tauc's line is fitted where α is 30,000 to 200,000 per cm, and no gap is given where it ends well below the cells' lowest transitions. The index is at 633 nm, from ε∞ in a finite field, with that spectrum's dispersion.", "check_against_measurements": {"summary": "Against measurements on dense films and bulk glasses of oxides and oxynitrides, this method's mean error, and its root-mean-square error in a change, were: density 1% low and 5% (45 cases); Young's modulus 18% low and 21% (29 cases); index 1% high and 3% (34 cases); dielectric constant κ 3% low and 37% (76 cases); Tauc gap 13% low and 23% (31 cases, and 1 with no value). Over amorphous materials of all sorts, they were 1% high and 2% for 50 bond lengths, and 1% high and 13% for 53 coordination numbers. No formation energy or thermal conductivity was compared.", "properties": {"density": {"bar": "met", "least_change_taken_as_resolved": "12%"}, "Young's modulus": {"bar": "missed, with an error in a change of 21% (23% among films), against a bar of 11% and 64% for predicting no change", "least_change_taken_as_resolved": "26%"}, "refractive index": {"bar": "missed, with an error in a change of 4.1% among films, against a bar of 3.5% and 19% for predicting no change", "least_change_taken_as_resolved": "7%"}, "dielectric constant κ": {"bar": "missed, with an error in a change of 37% (45% among films), against a bar of 15% and 90% for predicting no change", "least_change_taken_as_resolved": "57%"}, "Tauc gap": {"bar": "missed, with an error in a change of 23%, against a bar of 9% and 39% for predicting no change", "least_change_taken_as_resolved": "26%"}, "mean bond length": {"bar": "missed, with an error in a change of 2.7% among films, against a bar of 2% and 22% for predicting no change", "least_change_taken_as_resolved": "4%"}, "mean coordination number": {"bar": "missed, with an error in a change of 13% (15% among films), against a bar of 10% and 69% for predicting no change", "least_change_taken_as_resolved": "17%"}}}, "atoms_in_the_cell": {"Al": 10, "B": 16, "O": 62, "P": 2, "Si": 9}, "density_g_per_cm3": 2.269, "youngs_modulus_gpa": 59.692, "mean_coordination": 3.649, "mean_bond_length_angstrom": 1.569, "formation_energy_ev_per_atom": -2.794, "static_dielectric_constant": 4.488, "refractive_index": 1.506, "tauc_gap_ev": 7.415, "bulk_modulus_gpa": 41.359, "shear_modulus_gpa": 23.698, "electronic_dielectric_constant": 2.243, "hse06_gap_between_levels_at_gamma_ev": 6.555, "failures": [], "structure_from_the_learned_potential": {"cubic_cell_side_angstrom": 10.832, "positions_angstrom": {"Al": [[0.828, 5.726, 1.943], [3.003, 9.114, 8.995], [6.37, 9.398, 9.45], [6.855, 4.122, 3.004], [3.246, 0.624, 2.103], [9.165, 7.57, 9.807], [1.907, 4.313, 7.145], [2.792, 9.046, 6.008], [8.395, 1.487, 2.578], [5.461, 7.163, 2.919]], "B": [[1.311, 6.782, 8.07], [7.514, 10.522, 0.537], [5.858, 1.52, 3.369], [3.339, 2.125, 7.279], [6.729, 6.942, 8.437], [4.858, 5.979, 9.403], [3.44, 6.005, 2.651], [7.426, 2.03, 10.61], [1.009, 1.903, 6.534], [9.646, 4.07, 3.225], [8.684, 5.608, 7.955], [6.29, 5.194, 5.125], [9.535, 1.252, 6.609], [0.274, 7.853, 6.163], [3.145, 3.158, 0.536], [4.72, 9.766, 0.353]], "O": [[2.115, 7.731, 8.501], [3.828, 10.057, 1.249], [3.783, 7.644, 6.179], [0.352, 6.862, 7.113], [4.553, 1.496, 7.367], [5.69, 2.839, 3.244], [6.746, 4.697, 1.395], [6.288, 2.677, 10.669], [3.566, 9.883, 7.457], [3.938, 6.427, 3.936], [0.007, 0.968, 6.364], [7.426, 6.131, 7.625], [10.424, 4.515, 2.272], [3.19, 3.347, 7.792], [9.142, 4.603, 7.16], [1.096, 8.893, 6.1], [7.221, 4.181, 5.335], [10.048, 0.972, 2.553], [5.518, 8.779, 3.603], [3.014, 1.937, 1.053], [0.385, 7.181, 2.787], [2.37, 5.234, 2.554], [2.197, 3.729, 10.54], [8.885, 0.478, 7.56], [9.726, 4.363, 4.563], [5.46, 10.521, 5.622], [4.285, 6.544, 1.741], [10.666, 9.644, 3.514], [7.052, 0.89, 3.471], [8.479, 3.247, 2.893], [8.982, 7.482, 0.709], [6.709, 7.59, 1.665], [10.44, 0.54, 9.766], [1.149, 6.09, 0.248], [8.276, 2.039, 9.568], [4.694, 0.652, 3.305], [10.112, 7.673, 5.222], [6.434, 5.715, 3.824], [2.547, 5.33, 5.93], [4.536, 9.092, 9.975], [8.837, 2.245, 5.979], [1.897, 10.078, 9.884], [10.372, 8.776, 9.597], [2.302, 1.434, 6.637], [8.134, 9.707, 1.521], [8.693, 7.952, 3.143], [3.585, 5.961, 9.812], [6.11, 10.349, 8.092], [7.741, 1.114, 0.876], [8.022, 10.319, 9.965], [7.389, 7.923, 9.215], [0.186, 9.988, 1.072], [6.106, 10.143, 0.309], [4.261, 3.904, 0.806], [1.622, 0.379, 2.743], [5.251, 5.443, 5.922], [1.464, 5.422, 8.555], [9.357, 6.061, 9.016], [0.678, 3.203, 6.653], [3.211, 9.808, 4.511], [5.808, 5.099, 9.827], [5.358, 6.952, 8.545]], "P": [[0.249, 10.679, 2.451], [8.094, 8.141, 1.74]], "Si": [[4.941, 10.792, 7.122], [5.744, 4.151, 0.303], [8.78, 3.851, 5.792], [10.266, 8.047, 3.67], [2.137, 5.298, 10.125], [8.966, 0.618, 9.149], [3.816, 6.195, 5.556], [0.361, 9.996, 10.234], [4.771, 10.011, 4.25]]}}, "structure_relaxed_by_dft": {"cubic_cell_side_angstrom": 10.859, "positions_angstrom": {"Al": [[0.823, 5.741, 1.938], [3.015, 9.136, 9.017], [6.391, 9.426, 9.478], [6.876, 4.133, 3.006], [3.251, 0.627, 2.114], [9.189, 7.579, 9.839], [1.916, 4.329, 7.171], [2.811, 9.068, 6.021], [8.421, 1.488, 2.586], [5.475, 7.181, 2.932]], "B": [[1.318, 6.81, 8.093], [7.53, 10.549, 0.546], [5.881, 1.522, 3.376], [3.348, 2.13, 7.303], [6.743, 6.961, 8.462], [4.865, 5.99, 9.432], [3.442, 6.032, 2.647], [7.447, 2.035, 10.652], [1.014, 1.911, 6.552], [9.676, 4.075, 3.217], [8.703, 5.627, 7.968], [6.306, 5.213, 5.126], [9.556, 1.27, 6.627], [0.278, 7.878, 6.175], [3.16, 3.17, 0.55], [4.729, 9.796, 0.356]], "O": [[2.123, 7.755, 8.532], [3.844, 10.093, 1.259], [3.788, 7.657, 6.191], [0.35, 6.893, 7.14], [4.562, 1.491, 7.402], [5.716, 2.846, 3.259], [6.773, 4.7, 1.393], [6.299, 2.674, 10.704], [3.583, 9.897, 7.474], [3.948, 6.438, 3.942], [0.004, 0.981, 6.37], [7.437, 6.15, 7.644], [10.455, 4.522, 2.261], [3.199, 3.358, 7.814], [9.165, 4.637, 7.154], [1.118, 8.906, 6.104], [7.252, 4.211, 5.324], [10.067, 0.955, 2.552], [5.534, 8.797, 3.622], [3.026, 1.949, 1.075], [0.378, 7.186, 2.796], [2.372, 5.256, 2.547], [2.211, 3.748, 10.576], [8.91, 0.502, 7.589], [9.754, 4.363, 4.56], [5.465, 10.554, 5.637], [4.29, 6.586, 1.745], [10.697, 9.656, 3.501], [7.076, 0.885, 3.479], [8.502, 3.25, 2.892], [8.987, 7.497, 0.712], [6.726, 7.609, 1.687], [10.465, 0.532, 9.791], [1.142, 6.104, 0.241], [8.306, 2.042, 9.618], [4.712, 0.649, 3.314], [10.139, 7.704, 5.232], [6.441, 5.732, 3.816], [2.564, 5.332, 5.948], [4.544, 9.127, 9.997], [8.853, 2.261, 5.994], [1.903, 10.096, 9.904], [10.391, 8.79, 9.635], [2.311, 1.436, 6.656], [8.15, 9.719, 1.525], [8.716, 7.969, 3.143], [3.59, 5.976, 9.844], [6.127, 10.364, 8.11], [7.759, 1.116, 0.894], [8.033, 10.355, 9.991], [7.406, 7.943, 9.245], [0.188, 10.013, 1.071], [6.122, 10.163, 0.31], [4.281, 3.913, 0.818], [1.622, 0.366, 2.738], [5.265, 5.463, 5.923], [1.48, 5.442, 8.572], [9.365, 6.071, 9.044], [0.689, 3.214, 6.682], [3.226, 9.827, 4.522], [5.813, 5.105, 9.856], [5.37, 6.965, 8.576]], "P": [[0.249, 10.698, 2.449], [8.109, 8.16, 1.745]], "Si": [[4.957, 10.814, 7.145], [5.763, 4.152, 0.304], [8.805, 3.866, 5.797], [10.288, 8.064, 3.674], [2.141, 5.315, 10.148], [8.986, 0.622, 9.179], [3.825, 6.208, 5.563], [0.363, 10.014, 10.258], [4.787, 10.037, 4.258]]}}, "run_times": ["melt and quench on the learned potential PET-MAD-S 1.6 (with VASP's single points, to correct its pressure), 6 runs (97 to 102 atoms): 4,190 to 7,507 s each on 4 vCPUs (AMD EPYC).", "r²SCAN+rVV10 relaxation in VASP, 6 runs (97 to 102 atoms): 303 to 763 s each on 16 vCPUs (AMD EPYC, Intel Xeon).", "r²SCAN response to a field in VASP, 4 runs (97 to 102 atoms): 1,028 to 1,843 s each on 16 vCPUs (AMD EPYC, Intel Xeon).", "r²SCAN response to a field in VASP (again, by damped steps, as the Born charges had missed their sum rule), 4 runs (97 to 102 atoms): 1,520 to 2,591 s each on 16 vCPUs (AMD EPYC).", "r²SCAN+rVV10 force constants in VASP, 4 runs (97 to 102 atoms): 680 to 844 s each on 16 vCPUs (AMD EPYC).", "r²SCAN+rVV10 elastic constants in VASP, 4 runs (97 to 99 atoms): 855 to 1,152 s each on 16 vCPUs (AMD EPYC).", "HSE06 levels in VASP, 4 runs (97 to 102 atoms): 69 to 139 s each on 16 vCPUs (AMD EPYC, Intel Xeon).", "r²SCAN optical spectrum in VASP, 4 runs (97 to 102 atoms): 273 to 732 s each on 16 vCPUs (AMD EPYC, Intel Xeon).", "r²SCAN+rVV10 elastic constants in VASP, with no result, 2 runs: 1,095 to 1,283 s each on 16 vCPUs (AMD EPYC)."]}